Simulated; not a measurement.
{"title": "On bare amorphous Al₂O₃, one Al atom takes 3 Cl and then 1 CO", "sort": "ligand addition", "process": "A model of a step in thermal atomic layer etching. Materials and reagents are varied systematically, so this pair needn't be a known or workable etch.", "surface": "bare amorphous Al₂O₃. The reacting atom is one of the top Al atoms, chosen for its low coordination. It starts with 3 O as neighbours.", "notation": "Each energy is that of its equation's right side less the left, so it's negative where energy is released. What isn't in square brackets is a gas.", "series": [{"series": "On oxides, a metal atom takes 3 Cl and then 1 CO", "what_changes": "the surface", "here": "bare amorphous Al₂O₃"}, {"series": "On bare amorphous Al₂O₃, one Al atom takes 3 Cl and then 1 of a neutral base", "what_changes": "the ligand", "here": "CO"}, {"series": "On bare amorphous Al₂O₃, one Al atom takes 3 Cl and then one CO after another", "what_changes": "their number", "here": 1}], "method": {"slab": "The slab was cut from a glass that the learned potential PET-MAD-S 1.6 quenched from the melt, and that r²SCAN+rVV10 relaxed to zero stress. Its lower part is held, and carries three split water molecules. That potential placed the water, and annealed the slab, and r²SCAN+rVV10 then chose among several forms. For this record DFT relaxed all but the 52 held atoms of the slab's 99 (Al₃₆H₆O₅₇), in a periodic cell of 10.36 by 10.70 Å at 90° (1.11 nm²) that is 30 Å high.", "dft": "Plane-wave PAW DFT in our DFT code, with a cutoff of 570 eV (around which the plane waves fade out), the Γ point alone, Gaussian smearing of 0.02 eV and a dipole correction. Each gas is one molecule in a box, at the same cutoff. Structures were converged on r²SCAN+rVV10's own forces, to 0.03 eV/Å unless a doubt says otherwise, by our optimiser, in which a learned potential only chooses the next point. Each energy is then a single point with a search for lower electronic states, magnetic ones included. The values in HSE06-D3(BJ), rev-vdW-DF2, RPBE and ωB97M-V are such single points on r²SCAN+rVV10's structures, and not those methods' own minima or saddles. RPBE has no dispersion term, so can put a state that dispersion binds, as it does a large adsorbed molecule, far too high.", "search": "Each changed surface was searched with the potential PET-MAD-S 1.6, learned from r²SCAN without spin, with D3(BJ) added, in 624 to 864 relaxations from random starts, short hot dynamics, ligands placed anew, hops of anions and hops of protons. Only forms in which every ligand is whole and bonded to the reacting atom, and no other metal atom has moved by over 1.6 Å, were counted. Those counts include a deeper search, from new starts and with more moves of anions, for the surface with 3 Cl on its Al atom and 3 H on its O atoms, the surface with 3 Cl and 1 CO on its Al atom and 3 H on its O atoms and the surface without its Al atom and with 3 H in its place. Some of its starts had the Cl and OH where other ligands' searches had put them. The vacancy was also searched without the limit on moves, which gained 0.1 eV at most. More starts were then made from these states' forms and their relatives' (with other ligands, or more or fewer, on this slab or a like one), and most were first relaxed and ranked with a second learned potential. Such a start led DFT to the given form of [the surface with 3 Cl and 1 CO on its Al atom and 3 H on its O atoms]. This record's counts and times leave out that ranking, and the starts that weren't kept. Molecules' shapes and spins were searched with the learned potential OrbMol-v2. DFT relaxed the lowest one or few of each, and its own lowest is given. A lower form may exist."}, "known_errors": ["This sort of step hasn't been checked against measurements on surfaces.", "A search with twice the effort and another seed led DFT to a form of one of the changed surfaces over 0.1 eV lower in 11 of 46 repeated cases (by up to 1.33 eV). Those repeats were made without any deeper search. On halides, slabs with 1.5 to 2.1 times the atoms changed 12 cases' energies by 0.076 eV on average (2.1% of their mean size), and by at most 0.22. VASP, on the same structures and where it found the same total moments, changed 26 cases' energies by 0.035 eV on average (1.3% of their mean size), and by at most 0.18. A finer k-mesh changed 24 cases' energies by 0.007 eV on average (0.2% of their mean size), and by at most 0.08.", "With two or more ligands on the atom, one search alone can miss a far lower form. ", "Molecules and crystals passed our check of the changes between like cases, against measured or tabulated enthalpies, which include the vibrations that these energies lack. r²SCAN+rVV10's mean errors, with their shares of the enthalpies' mean size, were 0.17 eV (5%) for 19 sublimations of halides, 0.10 eV (9%) for 13 gaseous dimers and adducts, 0.31 eV (33%) for 9 gas reactions that each exchange two to four F for Cl (half of it from InF₃ alone) and 0.33 eV (35%) for 4 reactions that form gaseous acetylacetonates. In the first two groups its values mostly lie above the enthalpies. On r²SCAN+rVV10's structures the four shares were 4, 8, 50 and 52% in HSE06-D3(BJ); 11, 10, 39 and 46% in rev-vdW-DF2; 43, 42, 41 and 53% in RPBE; 4, 5, 35 and 24% in ωB97M-V.", "Energies are electronic ones, extrapolated to no smearing, with no zero-point, thermal or entropy terms and no spin–orbit coupling. They hold for this slab and coverage, and the slab's size wasn't varied for this case.", "These are differences between minima. No barrier was calculated, nor any decomposition of the ligands, and each gas is the one written molecule, though some would condense or form larger ones."], "doubts": ["This is one patch of 1.1 nm² of one glass, whose sites differ from each other and from other patches'."], "values": [{"quantity": "energy to take up the last ligand", "definition": "[the surface with 3 Cl on its Al atom and 3 H on its O atoms] + CO → [the surface with 3 Cl and 1 CO on its Al atom and 3 H on its O atoms]", "eV": {"r²SCAN+rVV10": -0.31, "HSE06-D3(BJ)": -0.25, "rev-vdW-DF2": -0.26, "RPBE": 0.11, "ωB97M-V": -0.17}, "agreement": "The 4 methods with dispersion agree on the sign, and span 0.14 eV, or 45% of r²SCAN+rVV10's value. RPBE, without dispersion, has the opposite sign to r²SCAN+rVV10."}, {"quantity": "energy for the atom to leave with its ligands", "definition": "[the surface with 3 Cl and 1 CO on its Al atom and 3 H on its O atoms] → [the surface without its Al atom and with 3 H in its place] + AlCl₃(CO)", "eV": {"r²SCAN+rVV10": 2.96, "HSE06-D3(BJ)": 3.03, "rev-vdW-DF2": 2.66, "RPBE": 1.28, "ωB97M-V": 3.06}, "agreement": "The 4 methods with dispersion agree on the sign, and span 0.40 eV, or 14% of r²SCAN+rVV10's value. RPBE, without dispersion, has the same sign as r²SCAN+rVV10."}, {"quantity": "energy of the whole removal from this site", "definition": "[the starting surface] + 3 HCl + CO → [the surface without its Al atom and with 3 H in its place] + AlCl₃(CO)", "eV": {"r²SCAN+rVV10": -2.72, "HSE06-D3(BJ)": -2.6, "rev-vdW-DF2": -2.45, "RPBE": -2.2, "ωB97M-V": -2.43}, "agreement": "The 4 methods with dispersion agree on the sign, and span 0.29 eV, or 11% of r²SCAN+rVV10's value. RPBE, without dispersion, has the same sign as r²SCAN+rVV10."}], "notes": ["In the search for the surface with 3 Cl on its Al atom and 3 H on its O atoms, the learned potential met a form 0.72 eV below its own lowest, in which a ligand was no longer bonded to the reacting atom, and which DFT didn't calculate. That form was passed over, so the state may be metastable.", "With 3 Cl, 1 proton lies under the surface, and no way there was calculated. So that state's energy isn't that of binding on top.", "With 3 Cl, 1 of the surface's own O has changed site. That state's energy includes this, on which the methods can differ much.", "With 3 Cl, the Al atom has moved 2.4 Å from its site.", "In the search for the surface with 3 Cl and 1 CO on its Al atom and 3 H on its O atoms, the learned potential met a form 0.15 eV below the given one, in which a ligand was no longer bonded to the reacting atom, and which DFT didn't calculate. That form was passed over, so the state may be metastable.", "With 3 Cl and 1 CO, 1 proton lies under the surface, and no way there was calculated. So that state's energy isn't that of binding on top.", "With 3 Cl and 1 CO, 1 of the surface's own O has changed site. That state's energy includes this, on which the methods can differ much.", "With 3 Cl and 1 CO, the Al atom has moved 2.4 Å from its site, and is already partly removed.", "Around the vacancy, 1 of the surface's own O has changed site. That state's energy includes this, on which the methods can differ much."], "states": {"about": "All of these are r²SCAN+rVV10's, unless a key names another method. An atom's number is its place in the cell, and a bonded neighbour is any atom within about 1.3 times the sum of the covalent radii. A slab's gap and edges are those of the whole thin slab at its k-points, surface states and underside included, so they aren't the material's own. Where a molecule has no bound empty level, its LUMO is a state of its box. The dipole is the whole cell's, and is positive where its positive end is on top. Numbers differ from state to state. Positions are those of the reacting atom, its ligands and their bonded neighbours, or of the atoms around a vacancy, with the vacuum along +z.", "each": [{"state": "the starting surface", "formula": "Al₃₆H₆O₅₇", "bonded_neighbours_Å": {"Al88": "O71 1.67, O82 1.67, O61 1.76"}, "bonds_that_tie_it_to_the_surface_Å": {"Al88": [1.67, 1.67, 1.76]}, "bader_charges_e": {"Al88": 2.54}, "gap_eV": {"r²SCAN+rVV10": 4.33, "HSE06-D3(BJ)": 5.39}, "band_edges_from_the_vacuum_eV": {"r²SCAN+rVV10": {"highest_filled": -7.2, "lowest_empty": -2.87}, "HSE06-D3(BJ)": {"highest_filled": -8.03, "lowest_empty": -2.64}}, "dipole_e_Å": -0.65, "positions_Å": "O61 0.70 5.59 14.79; O71 -1.60 6.80 16.09; O82 1.18 8.15 15.52; Al88 -0.02 6.99 15.59"}, {"state": "the surface with 3 Cl on its Al atom and 3 H on its O atoms", "formula": "Al₃₆H₉O₅₇Cl₃", "other_starts_relaxed_by_dft_lie_higher_by_eV": [0.13, 0.3, 0.41, 0.65, 0.65], "bonded_neighbours_Å": {"Al88": "O82 1.77, O81 1.87, Cl102 2.19, Cl104 2.30, Cl100 2.40", "H101": "O69 0.97", "H103": "O76 0.97", "H105": "O61 0.96"}, "bonds_that_tie_it_to_the_surface_Å": {"Al88": [1.77, 1.87]}, "ligands'_bonds_to_metal_atoms_Å": ["Cl: Cl100–Al75 2.25, Cl100–Al88 2.40", "Cl: Cl102–Al88 2.19", "Cl: Cl104–Al88 2.30, Cl104–Al89 2.37"], "rise_from_its_starting_place_Å": 0.82, "bader_charges_e": {"Al88": 2.53, "Cl100": -0.84, "Cl102": -0.82, "Cl104": -0.84, "sum over the ligands": -2.51}, "gap_eV": {"r²SCAN+rVV10": 4.47, "HSE06-D3(BJ)": 5.56}, "dipole_e_Å": -0.55}, {"state": "the surface with 3 Cl and 1 CO on its Al atom and 3 H on its O atoms", "formula": "Al₃₆CH₉O₅₈Cl₃", "other_starts_relaxed_by_dft_lie_higher_by_eV": [0.11, 0.11, 0.16, 0.44, 0.47, 0.71, 0.87], "bonded_neighbours_Å": {"Al88": "O61 1.81, O90 1.84, C106 2.20, Cl105 2.20, Cl104 2.39, Cl103 2.46", "H100": "O69 0.97", "H101": "O67 0.98", "H102": "O82 0.96"}, "bonds_that_tie_it_to_the_surface_Å": {"Al88": [1.81, 1.84]}, "ligands'_bonds_to_metal_atoms_Å": ["Cl: Cl103–Al75 2.30, Cl103–Al88 2.46", "Cl: Cl104–Al88 2.39, Cl104–Al89 2.38", "Cl: Cl105–Al88 2.20", "CO: C106–Al88 2.20"], "rise_from_its_starting_place_Å": 1.05, "bader_charges_e": {"Al88": 2.55, "Cl103": -0.83, "Cl104": -0.82, "Cl105": -0.81, "C106": 1.09, "sum over the ligands": -2.53}, "gap_eV": {"r²SCAN+rVV10": 4.27, "HSE06-D3(BJ)": 5.62}, "band_edges_from_the_vacuum_eV": {"r²SCAN+rVV10": {"highest_filled": -7.05, "lowest_empty": -2.78}, "HSE06-D3(BJ)": {"highest_filled": -7.88, "lowest_empty": -2.26}}, "dipole_e_Å": -0.43, "positions_Å": "O61 0.55 5.15 15.03; O67 -3.06 3.24 12.93; O69 2.85 3.97 15.02; Al75 -1.44 2.41 15.45; O82 1.53 7.43 15.13; Al88 -0.23 4.88 16.64; Al89 -2.71 5.56 15.09; O90 -1.73 4.21 15.82; H100 2.54 3.70 15.90; H101 -3.15 4.11 12.49; H102 0.61 7.61 15.35; Cl103 0.03 2.50 17.22; Cl104 -1.45 6.93 16.58; Cl105 1.57 5.43 17.78; C106 -1.20 4.77 18.61; O107 -1.62 4.73 19.65"}, {"state": "CO", "formula": "CO", "bader_charges_e": {"C1": 1.21}}, {"state": "the surface without its Al atom and with 3 H in its place", "formula": "Al₃₅H₉O₅₇", "other_starts_relaxed_by_dft_lie_higher_by_eV": [0.63, 0.64, 0.72, 0.78, 0.79], "bonded_neighbours_Å": {"H99": "O71 0.96", "H100": "O82 1.01", "H101": "O61 0.96", "O61": "H101 0.96, Al73 1.76", "O82": "H100 1.01, Al80 1.75, Al54 1.78", "Al54": "O79 1.78, O82 1.78, O56 1.88, O42 1.93, O89 1.96", "Al80": "O69 1.67, O82 1.75, O46 1.79, O76 1.82", "Al73": "O85 1.70, O61 1.76, O57 1.81, O76 1.83", "Al88": "O89 1.73, O56 1.75, O81 1.78, O78 1.82", "Al75": "O89 1.80, O71 1.81, O77 1.82, O79 1.85, O67 1.91", "Al63": "O48 1.81, O79 1.82, O66 1.86, O52 1.86, O77 1.94"}, "gap_eV": {"r²SCAN+rVV10": 4.41, "HSE06-D3(BJ)": 5.43}, "dipole_e_Å": -0.17, "positions_Å": "Al54 9.90 4.70 13.91; O61 11.55 8.04 15.50; Al63 10.73 1.31 13.69; O71 7.02 2.21 15.61; Al73 13.11 8.31 14.74; Al75 8.63 2.67 14.93; Al80 12.75 5.33 14.39; O82 11.09 5.69 14.79; Al88 7.49 5.47 14.79; H99 6.67 2.26 16.50; H100 10.97 6.64 15.09; H101 11.05 8.84 15.70"}, {"state": "AlCl₃(CO)", "formula": "AlCOCl₃", "bonded_neighbours_Å": {"Al1": "Cl3 2.09, Cl4 2.09, Cl2 2.09, C5 2.14"}, "bader_charges_e": {"Al1": 2.48, "Cl2": -0.81, "Cl3": -0.81, "Cl4": -0.81, "C5": 1.08}, "homo_lumo_gap_eV": {"r²SCAN+rVV10": 4.2, "HSE06-D3(BJ)": 5.34}, "positions_Å": "Al1 7.99 8.42 7.65; Cl2 6.34 8.66 6.39; Cl3 8.34 9.88 9.11; Cl4 9.62 7.30 6.95; C5 7.15 6.93 8.94; O6 6.71 6.15 9.60"}, {"state": "HCl", "formula": "HCl", "bonded_neighbours_Å": {"H1": "Cl2 1.28"}, "bader_charges_e": {"H1": 0.29, "Cl2": -0.29}}]}, "run_times": ["r²SCAN+rVV10 relaxation in our DFT code, with the learned potential PET-MAD choosing the steps, 27 runs (99 to 107 atoms): 27 to 144 s each on 16 vCPUs (AMD EPYC, AMD EPYC 9755, Intel Xeon, Intel Xeon 6975P-C).", "r²SCAN+rVV10 single point in our DFT code, with a search for lower electronic states, 27 runs (99 to 107 atoms): 36 to 323 s each on 16 vCPUs (AMD EPYC, AMD EPYC 9755, Intel Xeon, Intel Xeon 6975P-C).", "search for low forms with the learned potential PET-MAD and D3(BJ), 23 runs (101 to 129 atoms): 808 to 4,331 s each on 16 vCPUs (AMD EPYC, Intel Xeon).", "search for low forms with the learned potential PET-MAD and D3(BJ), 2 runs (99 atoms): 2,168 to 2,262 s each on 32 vCPUs (AMD EPYC).", "rev-vdW-DF2 single point in our DFT code, with a search for lower electronic states, 5 runs (99 to 107 atoms): 28 to 135 s each on 16 vCPUs (AMD EPYC, AMD EPYC 9755, Intel Xeon).", "RPBE single point in our DFT code, with a search for lower electronic states, 5 runs (99 to 107 atoms): 36 to 96 s each on 16 vCPUs (AMD EPYC, AMD EPYC 9755, Intel Xeon).", "HSE06-D3(BJ) single point in our DFT code, with a search for lower electronic states (99 atoms): 18 s on one H200.", "ωB97M-V single point in our DFT code, with a search for lower electronic states (99 atoms): 24 s on one H200.", "HSE06-D3(BJ) single point in our DFT code, with a search for lower electronic states, 2 runs (105 to 107 atoms): 16 s each on one H100.", "ωB97M-V single point in our DFT code, with a search for lower electronic states, 2 runs (105 to 107 atoms): 24 to 29 s each on one H100.", "search for a molecule's low forms with the learned potential OrbMol-v2, 3 runs (2 to 6 atoms): 7 to 17 s each on 8 vCPUs (AMD EPYC).", "r²SCAN+rVV10 relaxation of a molecule in our DFT code, with the learned potential OrbMol-v2 choosing the steps, 3 runs (2 to 6 atoms): 11 to 55 s each on 16 vCPUs (AMD EPYC, Intel Xeon).", "r²SCAN+rVV10 single point of a molecule in our DFT code, with a search for lower electronic states, 3 runs (2 to 6 atoms): 36 to 66 s each on 8 vCPUs (AMD EPYC, Intel Xeon).", "rev-vdW-DF2 single point of a molecule in our DFT code, with a search for lower electronic states, 3 runs (2 to 6 atoms): 18 to 28 s each on 8 vCPUs (AMD EPYC).", "RPBE single point of a molecule in our DFT code, with a search for lower electronic states, 3 runs (2 to 6 atoms): 9 to 19 s each on 8 vCPUs (AMD EPYC, Intel Xeon).", "HSE06-D3(BJ) single point of a molecule in our DFT code, with a search for lower electronic states, 3 runs (2 to 6 atoms): 17 to 67 s each on 8 vCPUs (AMD EPYC, Intel Xeon).", "ωB97M-V single point of a molecule in our DFT code, with a search for lower electronic states, 3 runs (2 to 6 atoms): 60 to 155 s each on 8 vCPUs (AMD EPYC, Intel Xeon).", "HSE06-D3(BJ) single point in our DFT code, with a search for lower electronic states, 2 runs (101 atoms): 112 to 121 s each on 16 vCPUs (AMD EPYC).", "ωB97M-V single point in our DFT code, with a search for lower electronic states, 2 runs (101 atoms): 477 to 789 s each on 16 vCPUs (AMD EPYC, Intel Xeon)."]}